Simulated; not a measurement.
{"formula": "Be2C", "space_group": "Fm-3m", "property": "the elastic constants, and the bulk, shear and Young's moduli", "method": {"name": "small strains, starting from the crystal as relaxed in r²SCAN+D4", "program": "our DFT code", "run_in": "r²SCAN+D4", "as_run": ["Our DFT code strained the relaxed crystal, in r²SCAN+D4."], "in_general": "The cell is strained slightly along each independent direction, its atoms are relaxed, and the elastic constants are read from the stresses, in the ground state's own method and magnetic order. The moduli are Hill's means for a dense polycrystal at 0 K. They say how a perfect crystal gives at first, and nothing of when it yields or breaks. Our DFT code, VASP or ABINIT gives the forces and stresses, and our own scripts fit the constants to them. Outside our DFT code they also relax the atoms, and they correct VASP's stress for its cutoff."}, "notes": ["Our DFT code strained the relaxed crystal, in r²SCAN+D4."], "structure": {"cell": {"a": 4.311}, "sites": [["Be", "8c", 0.25, 0.25, 0.25], ["C", "4a", 0, 0, 0]], "relaxed_in": "r²SCAN+D4", "starting_structure": "a measured one from the Crystallography Open Database"}, "values": {"bulk_modulus_in_GPa": 209, "shear_modulus_in_GPa": 247, "Young's_modulus_in_GPa": 532}, "notes_on_the_results": {"notes": ["Elastic constants in GPa (atoms relaxed under strains of about 1%): C₁₁ = 612, C₁₂ = 7.8, C₄₄ = 216.", "A polycrystal, by Hill's mean: bulk modulus 209 GPa, shear modulus 247 GPa, Young's modulus 532 GPa, Poisson's ratio 0.08.", "A scan of these strained cells with the program dftd4 found no sharp step in D4."]}, "run_times": {"this_calculation": ["Our DFT code, r²SCAN+D4 relaxation in a fixed cell for the elastic constants, 3 runs (3 atoms, 10×10×10 k-mesh): from 2 s (1 step) to 7 s (3 steps) on 4 vCPUs, summing to 12 s.", "dftd4, D4 dispersion coefficients under strain (3 atoms): 1 s on 4 vCPUs (AMD EPYC).", "Together these used 52 vCPU-seconds."]}}